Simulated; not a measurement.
{"formula": "SrMg5Sn3", "space_group": "Cmcm", "property": "relaxed structure and formation energy", "method": {"name": "r²SCAN", "program": "dft", "known_error": "On alloys and other crystals with few anions or none in our tests, it missed measured formation enthalpies by 0.05 eV per atom and volumes by 1.5% on average. Its competing phases and elements may have used any of our builds. Put on one zero, their energies agreed within 0.13 meV per atom in nine of ten, but about one magnetic run in fifty ended in another state."}, "notes": ["A learned potential took the relaxation's first steps, and DFT finished it. No distortion of lower symmetry was looked for, except any that an order of spins or orbitals brings, so the crystal may be unstable against one.", "The values with spin–orbit coupling rest on a further run, with no atom moved. All the others leave it out.", "The hull is built from a list of measured and predicted phases of these elements, in the same method. Most of those were relaxed by a learned potential and then loosely by DFT, which in a few left the potential's cell as it was.", "The states at the Fermi level are averaged over about 0.1 eV.", "A label such as Mg1 counts that element's sites, in the structure's order.", "The formation energy is relative to fcc Sr (ferromagnetic in r²SCAN, unlike the real metal; the moments lower that metal by about 8 meV per Sr atom), hcp Mg and grey Sn.", "Our list of phases has no other structure of this formula, so none was compared.", "r²SCAN puts grey tin, the reference for Sn, about 0.1 eV per atom too far below white tin, the metal (against the real difference in Mehl et al., arXiv:2010.07168). So a metal's formation energy can be about 0.1 eV too high for each Sn atom, as our fit to measured intermetallics also finds, with a wide scatter. That changes its energy above the hull only where elemental Sn is a competing phase."], "values": {"formation_energy_eV_per_atom": -0.344, "energy_above_hull_meV_per_atom": 52, "cohesive_energy_eV_per_atom": 2.58, "band_gap_eV": 0.0, "states_at_fermi_level_per_eV_per_atom": 0.08, "unenhanced_sommerfeld_coefficient_mJ_per_K2_per_mol_of_atoms": 0.2, "density_g_per_cm3": 3.84, "volume_Å3_per_atom": 27.16, "magnetic_order": "none", "formation_energy_with_spin_orbit_eV_per_atom": -0.346, "band_gap_with_spin_orbit_eV": 0.0, "states_at_fermi_level_with_spin_orbit_per_eV_per_atom": 0.09, "dimensions_of_bonding": 3, "is_polar": false, "nearest_neighbours_Å": {"Mg–Sn": 2.85, "Mg–Mg": 3.0, "Sr–Sn": 3.49}, "neighbours": {"Sr": "5 Sn (4 at 3.49 and 1 at 3.65 Å) and 6 Mg (2 at 4.00 and 4 at 4.03 Å)", "Mg1": "6 Mg (2 at 3.09 and 4 at 3.10 Å), 4 Sn at 3.13 Å and 2 Sr at 4.00 Å [2 more Sn at 3.71 Å]", "Mg2": "4 Sn (1 at 2.85, 1 at 2.94 and 2 at 3.03 Å) and 5 Mg (1 at 3.09, 2 at 3.35 and 2 at 3.38 Å)", "Mg3": "4 Sn (2 at 2.86, 1 at 2.91 and 1 at 2.94 Å), 5 Mg (1 at 3.00, 2 at 3.10 and 2 at 3.35 Å) and 2 Sr at 4.03 Å", "Sn1": "6 Mg (4 at 2.86 and 2 at 2.94 Å) and 1 Sr at 3.65 Å", "Sn2": "7 Mg at 2.85 to 3.13 Å and 2 Sr at 3.49 Å"}, "lowest_mixture_of_other_formulas": [{"formula": "Mg2Sn", "space_group": "Fm-3m", "share_of_atoms": 0.667, "formation_energy_eV_per_atom": -0.26, "structure_is_from": "the Materials Project"}, {"formula": "SrMgSn", "space_group": "Pnma", "share_of_atoms": 0.333, "formation_energy_eV_per_atom": -0.667, "structure_is_from": "the Materials Project"}], "energy_above_that_mixture_meV_per_atom": 52}, "structure": {"cell": {"a": 4.662, "b": 15.491, "c": 13.537}, "sites": [["Sr", "4c", 0, 0.1375, 0.25], ["Mg", "4a", 0, 0, 0], ["Mg", "8f", 0, 0.1918, 0.5615], ["Mg", "8f", 0, 0.4483, 0.1391], ["Sn", "4c", 0, 0.9018, 0.25], ["Sn", "8f", 0, 0.3756, 0.5591]], "relaxed_in": "r²SCAN", "before_relaxation": {"source": "a calculated one from the Alexandria database", "space_group": "Cmcm", "cell": {"a": 4.681, "b": 15.573, "c": 13.633}, "sites": [["Sr", "4c", 0, 0.1351, 0.25], ["Mg", "4a", 0, 0, 0], ["Mg", "8f", 0, 0.1922, 0.5603], ["Mg", "8f", 0, 0.4468, 0.1395], ["Sn", "4c", 0, 0.898, 0.25], ["Sn", "8f", 0, 0.3762, 0.5602]]}}, "notes_on_the_results": {"notes": ["The relaxed crystal is itself among the listed phases, one from Alexandria.", "No moments survive from a start with parallel spins.", "It has no gap, as the valence and conduction bands overlap, by at least 0.33 eV.", "With spin–orbit coupling it has no gap, as the valence and conduction bands overlap by at least 0.37 eV. Without it there is none, as they overlap by at least 0.33 eV. The two overlaps come from different k-points, so a change in them needn't all be the coupling's."]}, "run_times": {"relaxation_and_ground_state": ["The learned potential PET-MAD, first guess at the structure, which DFT may not use (18 atoms): 10 s on 4 vCPUs (AMD EPYC).", "r²SCAN single point, 2 runs (18 atoms): 15 s (24 k-points, spin-polarised) and 28 s (80 k-points, light settings) on 4 vCPUs.", "r²SCAN single point, 2 runs (18 atoms): 11 s (192 k-points) and 22 s (80 k-points, spin-polarised, light settings) on 16 vCPUs.", "r²SCAN relaxation (18 atoms, 96 k-points, 4 steps): 11 s on 16 vCPUs (AMD EPYC).", "r²SCAN single point with band energies, 2 runs (18 atoms, 96 k-points): 24 s (bands at 22 k-points) and 38 s (bands at 118 k-points) on 16 vCPUs (Intel Xeon).", "r²SCAN single point with density of states (18 atoms, 81 k-points, 648-point k-mesh for the density of states): 15 s on 16 vCPUs (AMD EPYC).", "r²SCAN+SOC single point with density of states (18 atoms, 81 k-points, 648-point k-mesh for the density of states): 2.5 min on 16 vCPUs (Intel Xeon).", "r²SCAN+SOC single point with band energies (18 atoms, 81 k-points, bands at 10 k-points): 37 s on 16 vCPUs (Intel Xeon).", "Together these used 85 vCPU-minutes."]}}